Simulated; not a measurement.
{"material": "amorphous Si₅₇H₄₃ at 1.706 g/cm³", "nominal_atomic_percent": {"H": 43.0, "Si": 57.0}, "how_its_cells_were_made": "Learned potentials (NEPs) cooled 6 melts of about 144 atoms (starting temperature 2100 to 2400 K) at 4.7 to 75 K/ps, at the stated density. Of several coolings of each, the amorphous one of lowest energy was annealed by the learned potential PET-MAD. The amorphous ones were 6 from NEP89. VASP, in r²SCAN+rVV10 without spin, then relaxed each glass's atoms at 0 K. Springs hindered gas molecules from forming while it was hot. The density is an input. So fast a quench leaves far more dangling bonds than a real film has, and the composition may really crystallise or unmix.", "cell": "Number 1 of 6. One cell's values scatter about the glass's.", "atoms_in_the_cell": {"H": 62, "Si": 82}, "structure": {"method": "A learned potential's quench, last relaxed in r²SCAN+rVV10 by our DFT code.", "cubic_cell_side_angstrom": 13.205, "positions_angstrom": {"H": [[1.57, 8.35, 7.93], [2.97, 10.03, 2.47], [5.39, 9.72, 9.15], [5.29, 7.98, 1.0], [1.41, 4.24, 10.22], [10.81, 12.19, 2.06], [1.96, 7.21, 5.34], [11.68, 4.35, 3.04], [0.4, 0.54, 6.12], [1.3, 12.08, 4.61], [7.47, 7.86, 3.51], [4.27, 13.15, 9.03], [9.61, 3.23, 0.18], [4.58, 11.2, 1.62], [3.74, 5.14, 0.4], [3.2, 4.42, 5.1], [4.0, 6.79, 6.28], [4.59, 12.14, 3.86], [12.01, 6.41, 10.3], [3.13, 7.72, 11.2], [13.09, 8.18, 6.11], [7.16, 4.75, 5.84], [9.1, 11.52, 2.9], [11.18, 9.35, 10.16], [9.92, 9.11, 8.91], [5.97, 2.41, 6.05], [12.9, 3.46, 1.38], [7.0, 11.25, 6.3], [2.04, 2.34, 4.63], [2.1, 10.69, 8.5], [9.5, 0.52, 0.88], [3.61, 3.79, 10.17], [1.29, 3.44, 2.93], [2.98, 0.33, 4.99], [6.5, 3.92, 8.22], [9.03, 10.13, 4.44], [11.06, 1.06, 3.17], [5.22, 7.45, 10.23], [6.62, 7.68, 8.26], [2.54, 3.69, 11.99], [11.68, 5.44, 1.21], [6.79, 11.05, 3.28], [9.21, 13.15, 4.95], [7.89, 2.42, 8.16], [1.77, 5.11, 12.98], [3.46, 2.91, 2.82], [3.81, 4.78, 7.59], [9.02, 5.85, 0.23], [12.64, 11.38, 0.94], [5.89, 4.64, 3.71], [7.92, 8.02, 5.96], [11.02, 10.9, 8.57], [2.31, 12.61, 7.0], [6.69, 13.15, 9.18], [1.42, 9.51, 4.82], [8.71, 9.93, 7.29], [10.66, 3.07, 5.05], [2.65, 6.72, 2.11], [6.19, 0.24, 7.09], [9.49, 2.98, 2.74], [11.9, 8.88, 7.64], [3.55, 2.43, 8.28]], "Si": [[0.85, 8.14, 4.98], [7.8, 6.01, 1.06], [11.43, 9.08, 2.74], [1.5, 2.67, 12.22], [0.77, 10.81, 9.15], [5.01, 12.04, 0.48], [4.59, 1.95, 2.71], [7.86, 0.62, 4.3], [6.05, 0.94, 5.8], [0.07, 5.53, 7.79], [1.46, 7.42, 1.52], [11.89, 2.44, 5.66], [11.94, 5.43, 4.02], [11.39, 6.17, 8.95], [8.32, 3.11, 12.64], [2.05, 10.72, 12.58], [12.16, 10.34, 7.77], [10.7, 12.84, 0.73], [12.44, 1.21, 3.73], [10.33, 9.5, 4.82], [13.04, 10.71, 2.22], [12.94, 7.33, 3.11], [7.2, 8.71, 11.69], [9.76, 6.01, 4.75], [8.13, 11.29, 7.27], [6.67, 4.03, 0.79], [11.24, 0.66, 9.48], [1.75, 6.98, 8.5], [12.48, 1.02, 0.29], [0.69, 9.55, 11.12], [7.51, 11.93, 9.44], [0.65, 3.66, 9.06], [8.42, 4.72, 10.8], [1.87, 9.73, 1.52], [12.38, 3.14, 12.31], [10.24, 11.27, 12.24], [9.33, 12.83, 10.68], [7.73, 0.87, 12.08], [9.68, 7.67, 8.64], [7.29, 12.23, 0.46], [4.32, 0.3, 4.36], [5.67, 6.78, 8.98], [1.69, 7.45, 10.85], [10.64, 1.34, 7.31], [8.53, 4.19, 5.6], [11.61, 9.43, 11.58], [6.1, 7.25, 13.17], [11.86, 2.83, 10.08], [9.69, 8.52, 1.28], [4.9, 3.78, 10.91], [4.42, 1.07, 0.57], [5.99, 10.28, 10.4], [6.33, 3.42, 2.97], [0.92, 6.29, 12.75], [2.08, 1.26, 0.82], [2.11, 3.51, 5.53], [3.82, 6.27, 7.66], [1.73, 0.81, 10.81], [8.6, 7.1, 2.91], [8.78, 7.11, 10.85], [11.64, 11.25, 5.66], [5.0, 5.15, 12.81], [9.37, 7.77, 6.23], [8.42, 2.78, 3.76], [1.29, 0.44, 7.31], [0.26, 13.06, 9.3], [2.2, 2.55, 7.66], [10.16, 4.22, 9.33], [5.41, 1.56, 11.64], [7.74, 12.07, 2.74], [9.86, 12.61, 6.35], [9.11, 3.05, 7.59], [13.18, 4.43, 5.74], [6.49, 4.68, 9.5], [13.13, 12.19, 4.06], [3.94, 0.12, 10.48], [8.41, 10.13, 13.18], [1.06, 12.87, 12.7], [4.2, 11.29, 11.64], [11.92, 5.51, 12.95], [0.5, 2.41, 2.15], [10.54, 7.48, 12.47]]}}, "density": {"method": "It's an input.", "g_per_cm3": 1.71}, "pressure": {"method": "The static pressure at that density, in r²SCAN+rVV10 by our DFT code.", "known_error": "It was within 1.5 GPa of VASP's in 19 films. It depends on the quench, and isn't a prediction of a deposited film's stress.", "gpa": 0.8}, "thermal_conductivity": {"method": "Calculated by the harmonic theory of Allen and Feldman, in r²SCAN+rVV10 without spin, by our plane-wave PAW DFT code. That relaxed the cell's atoms again at its volume, to 0.003 eV/Å, and found its force constants by perturbation theory, at 500 eV and the k-point (¼, ¼, ¼). They were interpolated to 4×4×4 wavevectors, with the long-ranged forces of the Born charges. A mode's diffusivity sums its couplings to the others by the heat flux, and we gave that sum's delta function a Gaussian's standard deviation of 1.1 meV, which is four spacings of the lower half of the modes. The modes have Bose–Einstein statistics, and the structure is frozen at every temperature. Anharmonicity, the long free paths of sound waves, any electrons' heat and a film's interfaces are left out.", "known_error": "It failed its check, and can read far too low. For 17 films of silicon nitride, silicon and carbon at room temperature, it gave a median 0.7 of the measured value, and 0.4 to 1.0 for eight in ten. It told them apart no better than one constant does. Hydrogenated silicon came out at a third of the measured value, and a bulk diamond-like carbon at under a tenth. Three carbon films read 0.8 to 1.5 at room temperature, and 0.4 to 0.9 at 100 K.", "at_300_k_w_per_m_k": 0.43, "along_x_y_and_z_at_300_k_w_per_m_k": [0.354, 0.49, 0.445], "by_temperature_w_per_m_k": {"100 K": 0.268, "150 K": 0.337, "200 K": 0.381, "250 K": 0.41, "300 K": 0.43, "400 K": 0.454, "500 K": 0.467, "600 K": 0.475}}, "dielectric_response": {"method": "Perturbation theory in r²SCAN+rVV10 by our DFT code, on a shifted 2×2×2 mesh, with the ions' part from the harmonic modes at Γ. One soft mode can dominate that part in a cell.", "known_error": "These weren't checked against measurements, and defect levels in a quenched cell's gap can inflate them. In 16 cells the electronic constant was a median 7% above that of a method in VASP, and the static one 11%.", "electronic_dielectric_constant": 8.17, "static_dielectric_constant": 9.55, "mean_born_charges_e": {"H": -0.53, "Si": 0.4}}, "run_times": ["r²SCAN+rVV10 relaxation, perturbation theory with a field and Allen–Feldman sums in our DFT code (144 atoms): 2,272 s on 16 vCPUs (AMD EPYC)."]}